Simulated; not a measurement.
{"step": "H in the O vacancy → the vacancy + H on a nearby anion, in a cell of charge +1", "site": "a vacancy of O", "place": "0.0 Å into the amorphous Al₂O₃ from interface 2, bixbyite In₂O₃(001) over amorphous Al₂O₃", "stack": "amorphous Al₂O₃ on bixbyite In₂O₃(001)", "series": ["the reactions of one O vacancy (at O177, a vacancy of O) in a stack of amorphous Al₂O₃ on bixbyite In₂O₃(001), by the reagent", "the step H in the O vacancy → the vacancy + H on a nearby anion, in a cell of charge +1, at the O vacancy of amorphous Al₂O₃ in a stack of amorphous Al₂O₃ on bixbyite In₂O₃(001), by its depth at interface 2, bixbyite In₂O₃(001) over amorphous Al₂O₃"], "model": "The clean cell has 230 atoms and is 10.2 × 10.2 Å in the plane. It repeats 15 Å of bixbyite In₂O₃ and 12 Å of amorphous Al₂O₃, with no vacuum. The periodic stack has 15 Å of bixbyite In₂O₃(001), at its own lattice, and 12 Å of amorphous Al₂O₃, with two abrupt interfaces and no hydrogen. The glass was melted and quenched between the crystal's faces, with springs to keep the crystal whole, on the learned potential NEP89, and then annealed on the learned potential PET-MAD, while a restraint kept the layers from polarising along the normal. This one was chosen from 8 that r²SCAN relaxed, by their energies, gaps, built-in fields and odd coordinations. r²SCAN aged it by keeping whichever of 140 local disturbances lowered it, and relaxed its atoms and its period. It is one model of many possible local structures. The disorder of so small a cell leaves a built-in field of about 0.5 V/nm in the film, in HSE06, which shifts its levels with depth.", "method": "Plane-wave PAW DFT in our DFT code, with waves that fade out about a cutoff of 510 eV and end at 561, the one k-point (¼, ¼, ¼) and 0.01 eV of Gaussian smearing. A model of springs sketched routes for this step, with its possible partners and the sides from which they meet. A learned potential followed those, and proposed 4 routes. The meta-GGA r²SCAN took a single point at each one's top, and relaxed the ends of each, with all atoms free in a fixed lattice. It ran a climbing-image nudged elastic band of five inner images on 1 of them. The screened hybrid HSE06 then relaxed that route's ends and band again. The values in the double range-separated hybrid HISS are single points on HSE06's structures. A charge's periodic images are removed by this study's own solution of Komsa and Pasquarello's model for layered dielectrics. A band edge is the bulk's in the same functional, lined up by the potential in its layer. Every functional's start, top and end were solved with a search for lower electronic states. This is one step at one site of one model, and another mechanism can be lower. The energies have no vibrations, tunnelling or temperature.", "known_errors": "Against 10 measured activation energies of H₂'s reaction with dangling bonds and of the H's loss, with zero-point terms, HSE06 was 0.35 eV off on average (16% of their size). That missed our marks, but beat predicting no change between like cases. The others' mean misses were: HISS 0.36 eV (17%), r²SCAN 0.39 eV (18%). At the Si and Ge of a channel, its barriers counted from H₂ in the gas were on average 0.33 eV too low (21%), and its energies to free an H atom 0.48 eV too high (18%). Some of the measured barriers count from H₂ dissolved in the oxide, which could move that first error by 0.1 eV (6%) either way. Those are all in Si, SiGe, SiC or SiO₂, and no other material's, passivant's or step's energy was checked. In 162 cases drawn at random, a wider search from another seed found a top over 0.1 eV lower in r²SCAN for 11, by up to 1.05 eV (65% of its barrier). In 124 cases, VASP's r²SCAN barrier on the same structures differed by 0.01 eV on average (0.9%).", "notes": ["In r²SCAN another route's end, with the products placed otherwise, lies 0.37 eV under this one's, so the barrier from there is that much higher.", "The two paths differ in whether Al132–O175 changes, so some of the functionals' spread may come from that."], "conventions": "The reaction energy is the end's less the start's. Each is this route's own local minimum, with the reactants or the products side by side, and their lowest form can lie well under it. Atoms keep their numbers in the clean stack, but for added ones and the site's own H, which follow those, and z runs across the layers. Each near atom is given in one periodic image, so a bond may cross the cell's edge. An IAO charge is an atom's charge in our DFT code's intrinsic atomic orbitals. This thin cell's gap is wider than the bulk's, so it can hold a carrier on atoms that it would leave in a thick layer.", "bonds_in_HSE06": {"broken": ["In5–H231", "In8–O202", "In8–O207", "In8–H231"], "formed": ["O185–H231"]}, "barrier_eV": {"HSE06": 1.89, "HISS": 2.14, "r²SCAN": 1.86}, "reverse_barrier_eV": {"HSE06": 1.06, "HISS": 1.14, "r²SCAN": 0.95}, "reaction_energy_eV": {"HSE06": 0.83, "HISS": 1.0, "r²SCAN": 0.92}, "agreement_of_the_functionals": {"spread_of_the_barrier": "0.28 eV, or 15% of HSE06's barrier", "all_give_the_reaction_energy_one_sign": true}, "paths": {"HSE06": {"distance_along_it_angstrom": [0.0, 0.54, 1.13, 1.67, 2.13, 2.67, 3.09], "uncorrected_energy_eV": [0.0, 0.16, 0.94, 1.87, 1.19, 0.87, 0.82], "lengths_angstrom": {"In5–H231": [2.15, 2.4, 2.56, 2.69, 2.81, 2.98, 3.18], "In8–O202": [2.34, 2.37, 2.47, 2.53, 2.56, 2.64, 2.73], "In8–O207": [2.33, 2.39, 2.49, 2.57, 2.66, 2.72, 2.78], "In8–H231": [1.94, 1.89, 1.89, 2.11, 2.43, 2.67, 2.77], "Al154–H231": [2.8, 2.4, 2.22, 2.08, 2.11, 2.26, 2.34], "O185–H231": [3.21, 2.73, 2.07, 1.4, 1.0, 0.98, 0.99]}}, "r²SCAN": {"distance_along_it_angstrom": [0.0, 0.59, 1.06, 1.67, 2.17, 2.68, 3.16], "uncorrected_energy_eV": [0.0, 0.2, 0.8, 1.85, 1.24, 0.97, 0.92], "lengths_angstrom": {"In5–H231": [2.11, 2.34, 2.49, 2.65, 2.81, 3.01, 3.21], "In8–O202": [2.35, 2.38, 2.45, 2.51, 2.54, 2.58, 2.66], "In8–O207": [2.32, 2.36, 2.42, 2.5, 2.58, 2.62, 2.7], "In8–H231": [1.96, 1.92, 1.92, 2.15, 2.48, 2.71, 2.79], "Al132–O175": [2.08, 2.13, 2.15, 2.15, 2.17, 2.19, 2.42], "Al154–H231": [2.81, 2.36, 2.2, 2.06, 2.13, 2.29, 2.36], "O185–H231": [3.23, 2.68, 2.16, 1.39, 1.0, 0.99, 0.99]}}}, "hydrogen's_vibrations_in_r²SCAN": {"moving_atoms_with_all_others_held": ["H231"], "harmonic_modes_per_cm": {"start": [671, 709, 1079], "top": ["1312i", 894, 1155], "end": [921, 970, 3110]}, "zero_point_energy_to_add_eV": {"barrier": {"H": -0.026, "D": -0.018}, "reverse_barrier": {"H": -0.183, "D": -0.129}, "reaction_energy": {"H": 0.157, "D": 0.111}}}, "rates": {"about": "Estimates as (kT/h) exp(−barrier/kT), with any zero-point term above, and with no entropy or tunnelling. They are for atoms that already lie as at that end, so the supply of a reactant isn't in them. A barrier under 0.15 eV has none, nor has a path with no top between its ends, or an end that is held or that lies over a dip. The isotope ratio is from the harmonic partition functions of the modes above. An error of 0.1 eV is a factor of 18 at 125 °C, and of 6 at 400 °C.", "forward at 125 °C": {"log10_per_second": {"HSE06": -10.7, "HISS": -13.8, "r²SCAN": -10.3}, "spread_in_decades": 3.5, "rate_over_that_with_D_for_every_moving_H": 1.4}, "forward at 400 °C": {"log10_per_second": {"HSE06": -0.8, "HISS": -2.7, "r²SCAN": -0.6}, "spread_in_decades": 2.1, "rate_over_that_with_D_for_every_moving_H": 1.4}, "reverse at 125 °C": {"log10_per_second": {"HSE06": 1.8, "HISS": 0.8, "r²SCAN": 3.2}, "spread_in_decades": 2.4, "rate_over_that_with_D_for_every_moving_H": 4.8}, "reverse at 400 °C": {"log10_per_second": {"HSE06": 6.6, "HISS": 6.0, "r²SCAN": 7.4}, "spread_in_decades": 1.4, "rate_over_that_with_D_for_every_moving_H": 2.6}}, "electrons_in_HSE06": {"gap of bixbyite In₂O₃, eV": 2.6, "start": {"iao_charges": {"H231": -0.21, "Al142": 1.35, "Al154": 1.35, "In8": 1.14, "In5": 1.19, "O185": -0.86}, "localised orbitals over the valence edge of bixbyite In₂O₃": [{"eV": 4.93, "spin": "both", "filling": 0.0, "largest_shares": {"In8": 0.1, "H231": 0.07, "In5": 0.07, "O106": 0.03}}]}, "top": {"iao_charges": {"H231": 0.15, "Al142": 1.35, "Al154": 1.35, "In8": 0.86, "In5": 1.15, "O185": -0.79}, "localised orbitals over the valence edge of bixbyite In₂O₃": [{"eV": 1.38, "spin": "both", "filling": 1.0, "largest_shares": {"H231": 0.24, "In8": 0.16, "O185": 0.13, "O96": 0.08}}, {"eV": 4.84, "spin": "both", "filling": 0.0, "largest_shares": {"In8": 0.09, "H231": 0.04, "In5": 0.03, "O106": 0.03}}]}, "end": {"iao_charges": {"H231": 0.39, "Al142": 1.34, "Al154": 1.33, "In8": 0.77, "In5": 1.05, "O185": -0.75}, "localised orbitals over the valence edge of bixbyite In₂O₃": [{"eV": 1.64, "spin": "both", "filling": 1.0, "largest_shares": {"In8": 0.32, "In5": 0.11, "O106": 0.08, "O96": 0.08}}, {"eV": 4.79, "spin": "both", "filling": 0.0, "largest_shares": {"In5": 0.14, "In8": 0.14, "O211": 0.04, "O93": 0.03}}]}}, "ends_in_HSE06": {"start": [{"atom": "H231", "bonds_angstrom": {"In8": 1.944, "In5": 2.146}, "bond_angles_degrees": [140.4]}, {"atom": "Al142", "bonds_angstrom": {"O112": 1.699, "O195": 1.808, "O175": 1.817, "O169": 1.872}, "bond_angles_degrees": [95.9, 100.6, 107.5, 113.5, 114.2, 124.4]}, {"atom": "Al154", "bonds_angstrom": {"O185": 1.726, "O111": 1.771, "O214": 1.789, "O211": 1.839}, "bond_angles_degrees": [84.6, 90.1, 99.3, 101.8, 142.4, 151.6]}, {"atom": "In8", "bonds_angstrom": {"H231": 1.944, "O96": 2.15, "O106": 2.158, "O92": 2.218, "O207": 2.335, "O202": 2.343}}, {"atom": "In5", "bonds_angstrom": {"O109": 2.118, "H231": 2.146, "O91": 2.148, "O93": 2.18, "O107": 2.204, "O211": 2.216}}, {"atom": "O185", "bonds_angstrom": {"Al154": 1.726, "In2": 2.084, "In7": 2.207}, "bond_angles_degrees": [96.1, 124.4, 133.1]}], "end": [{"atom": "H231", "bonds_angstrom": {"O185": 0.987}}, {"atom": "Al142", "bonds_angstrom": {"O112": 1.705, "O195": 1.805, "O175": 1.816, "O169": 1.877}, "bond_angles_degrees": [99.9, 100.3, 108.4, 112.3, 112.9, 122.3]}, {"atom": "Al154", "bonds_angstrom": {"O111": 1.77, "O214": 1.788, "O185": 1.811, "O211": 1.82}, "bond_angles_degrees": [84.5, 91.0, 95.8, 96.1, 142.8, 165.4]}, {"atom": "In8", "bonds_angstrom": {"O106": 2.17, "O96": 2.222, "O92": 2.485}, "bond_angles_degrees": [71.7, 75.1, 114.2]}, {"atom": "In5", "bonds_angstrom": {"O91": 2.142, "O109": 2.152, "O107": 2.22, "O93": 2.224, "O211": 2.276}}, {"atom": "O185", "bonds_angstrom": {"H231": 0.987, "Al154": 1.811, "In2": 2.216}, "bond_angles_degrees": [90.3, 94.6, 110.2]}]}, "near_atoms_in_HSE06_angstrom": {"start": {"H231": [-0.98, 0.95, -0.2], "O185": [1.61, -0.94, -0.33], "Al154": [1.27, 0.13, -1.65], "In8": [-2.18, -0.43, 0.45], "O96": [-0.66, -1.18, 1.77], "O93": [1.24, 1.15, 1.85], "O211": [1.7, 1.77, -0.92], "In5": [0.24, 2.57, 0.53], "In7": [0.27, -2.56, 0.33], "O111": [0.22, -0.92, -2.61], "O207": [-1.43, -2.17, -0.91], "In2": [2.89, 0.36, 0.68], "In16": [0.27, -0.03, 3.35], "O106": [-3.32, 1.08, 1.48], "O214": [1.9, 0.67, -3.23], "O167": [0.79, -3.54, -1.83], "Al124": [0.56, -0.09, -4.1], "O202": [-3.89, -1.19, -0.96], "O89": [1.62, -3.55, 1.65], "O195": [-3.29, 1.1, -2.57], "O105": [3.95, -1.27, 1.49], "O112": [-3.18, 3.13, -0.6], "O175": [-1.29, 3.38, -2.84], "Al142": [-2.92, 2.85, -2.26], "Al144": [3.5, 1.0, -3.88]}, "top, those over 0.1 Å from the start": {"H231": [0.0, 0.0, 0.0], "O185": [1.2, -0.69, -0.19], "Al154": [1.18, 0.23, -1.7], "In8": [-2.04, -0.27, 0.47], "O96": [-0.64, -1.26, 1.86], "In7": [0.15, -2.67, 0.35], "O207": [-1.42, -2.29, -0.97]}, "end, those over 0.1 Å from the start": {"H231": [0.79, -0.55, 0.53], "O185": [1.4, -0.82, -0.19], "Al154": [1.14, 0.23, -1.65], "In8": [-1.94, -0.05, 0.45], "O96": [-0.53, -1.21, 1.71], "In7": [0.08, -2.87, 0.28], "O207": [-1.43, -2.36, -1.02], "In2": [2.99, 0.47, 0.67], "O106": [-3.33, 1.19, 1.56], "O175": [-1.2, 3.24, -2.8]}}, "run_times": ["r²SCAN relaxation in our DFT code (230 atoms): 73 s on 16 vCPUs (AMD EPYC).", "r²SCAN single point with a search for lower states in our DFT code, 4 runs (230 atoms): 90 to 196 s each on 16 vCPUs (AMD EPYC, Intel Xeon).", "sketches of the reaction's routes from a model of springs: 5 s on 2 vCPUs (AMD EPYC).", "searches for saddles and their ends with a learned potential, and not DFT (230 atoms): 55 s on one shared H100.", "r²SCAN single point in our DFT code, 4 runs (230 atoms): 29 to 47 s each on 16 vCPUs (AMD EPYC, Intel Xeon).", "r²SCAN relaxation of a reaction's end in our DFT code, 8 runs (230 atoms): 47 to 168 s each on 16 vCPUs (AMD EPYC, Intel Xeon).", "r²SCAN elastic band in our DFT code (230 atoms): 1,066 s on 16 vCPUs (Intel Xeon).", "HSE06 relaxation in our DFT code (230 atoms): 186 s on 16 vCPUs (AMD EPYC).", "HSE06 single point with a search for lower states in our DFT code (230 atoms): 371 s on 32 vCPUs (AMD EPYC).", "HSE06 relaxation of a reaction's end in our DFT code, 2 runs (230 atoms): 14 to 17 s each on one H200.", "HSE06 elastic band in our DFT code (230 atoms): 56 s on one H200.", "HSE06 single point with a search for lower states in our DFT code, 3 runs (230 atoms): 26 to 37 s each on one H200.", "HISS single point with a search for lower states in our DFT code, 3 runs (230 atoms): 41 to 47 s each on one H200.", "HISS single point with a search for lower states in our DFT code (230 atoms): 462 s on 32 vCPUs (AMD EPYC).", "r²SCAN displacements of hydrogen in our DFT code, 3 runs (230 atoms): 105 to 322 s each on 16 vCPUs (AMD EPYC, Intel Xeon)."]}